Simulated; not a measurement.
{"formula": "LaV2Al20", "space_group": "Fd-3m", "property": "magnetic order and moments", "units": {"net spin moment": "μB per formula unit"}, "notes": ["The measured volume is a single paper's, mostly at room temperature, and other papers' can differ from it by 1 or 2%.", "A hybrid's magnetic order is among a few collinear orders from r²SCAN's search.", "A ground state's net spin moment is of the spins alone.", "A ground state's magnetic order is among collinear orders.", "The starting structure is a measured one from the Crystallography Open Database, with 46 atoms in the primitive cell.", "Each ground state has the lowest of a few collinear magnetic orders, which needn't be the real crystal's.", "A method without structure_from relaxed the crystal itself. Its time sums all of its runs on this crystal, with any search of magnetic orders. A method with structure_from starts from that ground state, whose runs its time leaves out, and so does one with relaxed_again_from, which then relaxes the crystal by its own method. Runs on elements and free atoms, which many crystals share, are mostly left out too. Machines differ, so like runs' times can differ severalfold. K-points are counted before symmetry."], "calculated": {"the local density approximation": [{"method": "LDA", "program": "our DFT code", "values": {"magnetic order": "none", "net spin moment": 0.0}, "volume_above_measured_percent": -5.2, "vCPU_hours": 0.46, "longest_run": "Our DFT code, LDA single point (92 atoms, 32 k-points, spin-polarised, light settings): 24 s on 16 vCPUs (AMD EPYC)"}], "GGAs": [{"method": "AM05", "program": "VASP 6.6.1", "values": {"magnetic order": "none", "net spin moment": 0.0}, "volume_above_measured_percent": -3.1}, {"method": "BLYP", "program": "our DFT code", "values": {"magnetic order": "none", "net spin moment": 0.0}, "volume_above_measured_percent": 3.8, "vCPU_hours": 0.5, "longest_run": "Our DFT code, BLYP single point (92 atoms, 32 k-points, spin-polarised, light settings): 26 s on 16 vCPUs (AMD EPYC)"}, {"method": "PBE", "program": "our DFT code", "values": {"magnetic order": "none", "net spin moment": 0.0}, "volume_above_measured_percent": -0.6, "vCPU_hours": 0.62, "longest_run": "Our DFT code, PBE single point (92 atoms, 32 k-points, spin-polarised, light settings): 38 s on 16 vCPUs (Intel Xeon)"}, {"method": "PBEsol", "program": "our DFT code", "values": {"magnetic order": "none", "net spin moment": 0.0}, "volume_above_measured_percent": -2.8, "vCPU_hours": 0.47, "longest_run": "Our DFT code, PBEsol single point (92 atoms, 32 k-points, spin-polarised, light settings): 21 s on 16 vCPUs (AMD EPYC)"}, {"method": "revPBE", "program": "our DFT code", "values": {"magnetic order": "none", "net spin moment": 0.0}, "volume_above_measured_percent": 1.0, "vCPU_hours": 0.5, "longest_run": "Our DFT code, revPBE single point with band energies (46 atoms, 4×4×4 k-mesh, bands at 32 k-points): 30 s on 16 vCPUs (Intel Xeon)"}, {"method": "RPBE", "program": "our DFT code", "values": {"magnetic order": "none", "net spin moment": 0.0}, "volume_above_measured_percent": 1.4, "vCPU_hours": 0.39, "longest_run": "Our DFT code, RPBE single point (92 atoms, 32 k-points, spin-polarised, light settings): 23 s on 16 vCPUs (AMD EPYC)"}], "GGAs with dispersion forces": [{"method": "BEEF-vdW", "program": "VASP 6.6.1", "values": {"magnetic order": "none", "net spin moment": 0.0}, "volume_above_measured_percent": -1.2}, {"method": "optB86b-vdW", "program": "VASP 6.6.1", "values": {"magnetic order": "none", "net spin moment": 0.0}, "volume_above_measured_percent": -1.3}, {"method": "optB88-vdW", "program": "VASP 6.6.1", "values": {"magnetic order": "none", "net spin moment": 0.0}, "volume_above_measured_percent": -0.2}, {"method": "PBE+D3", "program": "our DFT code", "values": {"magnetic order": "none", "net spin moment": 0.0}, "volume_above_measured_percent": -4.5, "vCPU_hours": 0.59, "longest_run": "Our DFT code, PBE+D3 single point (46 atoms, 4×4×4 k-mesh, spin-polarised, light settings): 31 s on 16 vCPUs (Intel Xeon)"}, {"method": "rev-vdW-DF2", "program": "VASP 6.6.1", "values": {"magnetic order": "none", "net spin moment": 0.0}, "volume_above_measured_percent": -1.1}, {"method": "revPBE+D3", "program": "our DFT code", "values": {"magnetic order": "none", "net spin moment": 0.0}, "volume_above_measured_percent": -6.4, "vCPU_hours": 0.52, "longest_run": "Our DFT code, revPBE+D3 single point (92 atoms, 32 k-points, spin-polarised, light settings): 34 s on 16 vCPUs (AMD EPYC)"}, {"method": "rVV10", "program": "VASP 6.6.1", "values": {"magnetic order": "none", "net spin moment": 0.0}, "volume_above_measured_percent": -0.7}, {"method": "vdW-DF-cx", "program": "VASP 6.6.1", "values": {"magnetic order": "none", "net spin moment": 0.0}, "volume_above_measured_percent": -1.8}, {"method": "vdW-DF2", "program": "VASP 6.6.1", "values": {"magnetic order": "none", "net spin moment": 0.0}, "volume_above_measured_percent": 3.2}, {"method": "vdW-DF3-opt2", "program": "VASP 6.6.1", "values": {"magnetic order": "none", "net spin moment": 0.0}, "volume_above_measured_percent": -1.6}], "meta-GGAs": [{"method": "LAK", "program": "VASP 6.6.1", "values": {"magnetic order": "none", "net spin moment": 0.0}, "volume_above_measured_percent": -2.1}, {"method": "MS2", "program": "VASP 6.6.1", "values": {"magnetic order": "none", "net spin moment": 0.0}, "volume_above_measured_percent": -2.8}, {"method": "revTPSS", "program": "VASP 6.6.1", "values": {"magnetic order": "none", "net spin moment": 0.0}, "volume_above_measured_percent": -2.8}, {"method": "r²SCAN", "program": "our DFT code", "values": {"magnetic order": "none", "net spin moment": 0.0}, "volume_above_measured_percent": -2.7, "vCPU_hours": 0.55, "longest_run": "Our DFT code, r²SCAN single point (92 atoms, 32 k-points, spin-polarised, light settings): 38 s on 16 vCPUs (AMD EPYC)"}, {"method": "r²SCAN", "program": "VASP 6.6.1", "values": {"magnetic order": "none", "net spin moment": 0.0}, "volume_above_measured_percent": -3.0}, {"method": "r²SCAN+D3", "program": "our DFT code", "values": {"magnetic order": "none", "net spin moment": 0.0}, "volume_above_measured_percent": -4.4, "vCPU_hours": 0.59, "longest_run": "Our DFT code, r²SCAN+D3 single point (92 atoms, 32 k-points, spin-polarised, light settings): 41 s on 16 vCPUs (AMD EPYC)"}, {"method": "r²SCAN+D4", "program": "our DFT code", "values": {"magnetic order": "none", "net spin moment": 0.0}, "volume_above_measured_percent": -3.8, "vCPU_hours": 0.79, "longest_run": "Our DFT code, r²SCAN+D4 single point (92 atoms, 32 k-points, spin-polarised, light settings): 61 s on 16 vCPUs (AMD EPYC)"}, {"method": "r²SCAN+rVV10", "program": "our DFT code", "values": {"magnetic order": "none", "net spin moment": 0.0}, "volume_above_measured_percent": -3.2, "vCPU_hours": 0.84, "longest_run": "Our DFT code, r²SCAN+rVV10 single point (46 atoms, 4×4×4 k-mesh, spin-polarised, light settings): 49 s on 16 vCPUs (Intel Xeon)"}], "hybrid functionals": [{"method": "B3LYP", "program": "our DFT code", "qualified_as": {"magnetic order": "with moments that are too faint to trust"}, "values": {"magnetic order": "ferromagnetic", "net spin moment": 0.43}, "volume_above_measured_percent": 0.7, "vCPU_hours": 17, "longest_run": "Our DFT code, B3LYP single point (46 atoms, 16 k-points, spin-polarised): 18 min on 16 vCPUs (AMD EPYC)"}, {"method": "HSE06", "program": "our DFT code", "values": {"magnetic order": "none", "net spin moment": 0.0}, "volume_above_measured_percent": -2.2, "vCPU_hours": 13, "longest_run": "Our DFT code, HSE06 relaxation (46 atoms, 16 k-points, spin-polarised, 3 steps): 24 min on 16 vCPUs (Intel Xeon)"}, {"method": "HSE06+D3", "program": "our DFT code", "values": {"magnetic order": "none", "net spin moment": 0.0}, "volume_above_measured_percent": -7.1, "vCPU_hours": 20, "longest_run": "Our DFT code, HSE06+D3 relaxation (46 atoms, 16 k-points, spin-polarised, 5 steps): 23 min on 16 vCPUs (AMD EPYC)"}, {"method": "HSEsol", "program": "our DFT code", "values": {"magnetic order": "none", "net spin moment": 0.0}, "volume_above_measured_percent": -3.8, "vCPU_hours": 9.9, "longest_run": "Our DFT code, HSEsol single point (46 atoms, 16 k-points, spin-polarised): 21 min on 16 vCPUs (AMD EPYC)"}, {"method": "PBE0", "program": "our DFT code", "qualified_as": {"magnetic order": "with moments that are too faint to trust"}, "values": {"magnetic order": "ferromagnetic", "net spin moment": 0.43}, "volume_above_measured_percent": -2.7, "vCPU_hours": 12, "longest_run": "Our DFT code, PBE0 single point (46 atoms, 16 k-points, spin-polarised): 17 min on 16 vCPUs (Intel Xeon)"}, {"method": "r²SCAN0", "program": "our DFT code", "qualified_as": {"magnetic order": "with moments that are too faint to trust"}, "values": {"magnetic order": "ferromagnetic", "net spin moment": 0.44}, "volume_above_measured_percent": -3.7, "vCPU_hours": 19, "longest_run": "Our DFT code, r²SCAN0 relaxation (46 atoms, 16 k-points, spin-polarised, 4 steps): 34 min on 16 vCPUs (Intel Xeon)"}, {"method": "r²SCANh", "program": "our DFT code", "qualified_as": {"magnetic order": "with moments that are too faint to trust"}, "values": {"magnetic order": "ferromagnetic", "net spin moment": 0.35}, "volume_above_measured_percent": -3.2, "vCPU_hours": 11, "longest_run": "Our DFT code, r²SCANh single point (46 atoms, 16 k-points, spin-polarised): 13 min on 16 vCPUs (AMD EPYC)"}]}, "without_a_value": [{"methods": ["PBE+U in our DFT code"], "why": "Our set-up doesn't run it: PBE+U's Hubbard U and elements' energies were fitted to oxides, and don't hold in an alloy."}, {"methods": ["SCAN in VASP"], "why": "It gave no result. The electrons settled in another state when the bands were calculated."}, {"methods": ["OFR2 in VASP"], "why": "Our set-up doesn't run it."}]}